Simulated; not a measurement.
{"formula": "MnAl2Si", "space_group": "P6_3/mmc", "property": "altermagnetism and spin splitting", "method": {"name": "r²SCAN", "program": "dft", "known_error": "Its classing of a given order agreed with a second analysis for all 137 antiferromagnets in our tests, so it is as sure as the calculated order and structure."}, "notes": ["The remaining notes are on the crystal's structure and ground state.", "r²SCAN can give a metal moments that are too large, or that the real one lacks, and can choose the wrong order."], "caution": "The crystal's structure or ground state is in some doubt; see the notes after the results.", "structure": {"cell": {"a": 3.983, "c": 7.944}, "sites": [["Mn", "2c", "1/3", "2/3", 0.25], ["Al", "4f", "1/3", "2/3", 0.5798], ["Si", "2b", 0, 0, 0.25]], "relaxed_in": "r²SCAN", "starting_structure": "a calculated one from the Alexandria database"}, "values": {"is_altermagnet": false, "largest_spin_moment_within_a_sphere_μB": 0.8}, "ground_state": {"method": "r²SCAN", "program": "dft", "energy_above_hull_meV_per_atom": 58, "magnetic_order": "antiferromagnetic"}, "notes_on_the_results": {"notes": ["In the calculated order, spins are opposed in 2/3 of the Mn–Mn pairs at 3.98 Å and in 2/3 at 4.59 Å. The real crystal's pattern can be another.", "It isn't an altermagnet, since a translation takes one spin's atoms to the other's, which makes the two spins' bands the same at every k-point. None of the orders that were searched is one.", "The remaining notes are on the crystal's structure and ground state.", "In its magnetic order, a distortion strains the crystal by up to 0.6%, which is averaged out in the structure that is given."]}}